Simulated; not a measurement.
{"property": "segregation of a dopant, solute or vacancy to a planar fault", "host": "Rh", "host_structure": "fcc", "fault": "intrinsic stacking fault on (1 1 1)", "guest": "Ni on a site of Rh", "series": ["Guests on sites of Rh at the intrinsic stacking fault on (1 1 1) in fcc Rh"], "definition": "A segregation energy is that of the cell with the guest at a site, less that with it at the reference, 12.1 Å from the fault's middle. A negative one means that the fault binds the guest.", "method": "r²SCAN, with plane waves and PAW, in a fixed periodic cell of 132 sites, in which the faults lie 24 Å apart and the guest 9.3 Å from its images. The learned potential PET-MAD, which knows no charge, relaxed 15 starts, with the guest or its neighbours pushed off each site. r²SCAN relaxed every atom, from each ideal site, keeping each start's symmetry. The plane waves faded out smoothly about a cutoff of 480 eV, with Gaussian smearing of 0.2 eV, and energies are taken to zero width. It was relaxed on 4×4×1 k-points, and its energy is on 7×7×2. The DFT code's search for lower electronic states ran on each final structure, on the coarser mesh, and included magnetic ones. PBEsol and RPBE repeated the main sites as single points on r²SCAN's structures, at 360 and 360 eV. The structures were scaled by 0.995 for PBEsol and 1.014 for RPBE, which brings the pure host to that functional's own volume. There is no spin–orbit coupling, and no vibration or temperature. Neighbours are listed out to 3.28 Å, or to 1.22 times the nearest one's distance if that is more.", "known_errors": "No segregation energy has been checked directly. The changes that they imply in an intrinsic fault's energy missed their check against four measured alloys of Cu and Ag, with 5 to 10% of solute: all fell, as measured, but the median error was 75% (8 mJ/m²), and the three of Cu fell too far. Wider or longer cells, or denser k-meshes, moved the energies of ten substitutional solutes in nonmagnetic elemental metals by 0.005 eV (5%) on average, and at most by 0.02. Larger cells weren't tried in compounds. A search with three times the starts and no symmetry changed one of 13 cases drawn at random, none of them an interstitial, by over 0.01 eV. That was Ni in TiN, by 0.06, which can leave its site in several directions. A metal's expansion is an estimate, corrected by the finer mesh's stress and a guessed stiffness, and can differ by 0.05 Å from its relaxed structure's.", "doubts": ["Some of these results are doubtful; see the notes after them."], "segregation_energy_on_the_site_nearest_the_fault's_middle_eV": {"r2SCAN": -0.072, "PBEsol": -0.08, "RPBE": -0.068}, "agreement": "The methods agree on the sign. They span 0.012, or 16% of their mean size.", "sites": [{"height_ang": -1.11, "segregation_energy_eV": {"r2SCAN": -0.072, "PBEsol": -0.08, "RPBE": -0.068}, "r2SCAN": {"without_the_guest": {"stacking": "hexagonal", "neighbours_ang": "9 Rh at 2.687, 3 Rh at 2.702", "bader_charge_e": -0.01}, "neighbours_ang": "9 Rh at 2.665, 3 Rh at 2.680", "move_off_the_site_ang": 0.0, "bader_charge_e": 0.26, "moment_muB": 0.84, "segregation_on_the_coarser_mesh_eV": -0.124}}, {"height_ang": -3.3, "segregation_energy_eV": {"r2SCAN": -0.043, "PBEsol": -0.019, "RPBE": -0.019}, "r2SCAN": {"without_the_guest": {"stacking": "cubic", "neighbours_ang": "6 Rh at 2.684, 6 Rh at 2.688", "bader_charge_e": 0.01}, "neighbours_ang": "6 Rh at 2.663, 6 Rh at 2.667", "move_off_the_site_ang": 0.01, "bader_charge_e": 0.28, "moment_muB": 0.9, "segregation_on_the_coarser_mesh_eV": -0.075}}, {"height_ang": -5.49, "segregation_energy_eV": {"r2SCAN": 0.006}, "r2SCAN": {"without_the_guest": {"stacking": "cubic", "neighbours_ang": "3 Rh at 2.683, 9 Rh at 2.688", "bader_charge_e": 0.0}, "neighbours_ang": "12 Rh at 2.668", "move_off_the_site_ang": 0.0, "bader_charge_e": 0.26, "moment_muB": 0.84, "segregation_on_the_coarser_mesh_eV": 0.002}}, {"height_ang": -9.88, "segregation_energy_eV": {"r2SCAN": -0.003}, "r2SCAN": {"without_the_guest": {"stacking": "cubic", "neighbours_ang": "12 Rh at 2.688", "bader_charge_e": 0.0}, "neighbours_ang": "12 Rh at 2.668", "move_off_the_site_ang": 0.0, "bader_charge_e": 0.26, "moment_muB": 0.84, "segregation_on_the_coarser_mesh_eV": -0.008}}, {"height_ang": 12.07, "role": "the reference", "stands_at_eV": 0.0, "r2SCAN": {"without_the_guest": {"stacking": "cubic", "neighbours_ang": "12 Rh at 2.688", "bader_charge_e": 0.0}, "neighbours_ang": "12 Rh at 2.668", "move_off_the_site_ang": 0.0, "bader_charge_e": 0.26, "moment_muB": 0.84}}], "change_in_the_fault's_energy_for_each_percent_of_those_sites_mJ_per_m2": {"about": "It's an estimate for dilute guests spread at random, with no segregation. One part sums the energies on the 6 atomic planes of Rh nearest the fault, and is uncertain by about 0.8, from the reference alone. The other is from the fault's own stress, as each per cent changes the lattice by −0.058%, taken as alike along all axes.", "r2SCAN": -4.7, "its_parts": {"from_the_sites": -5.6, "from_the_lattice": 0.9}}, "relaxation_volume_at_the_reference_from_the_cell's_pressure_r2SCAN_ang3": -2.4, "clean_fault_r2SCAN": {"energy_mJ_per_m2": 248, "expansion_along_the_normal_ang": 0.0, "volume_for_each_site_ang3": 13.73}, "perfect_crystal_r2SCAN": {"space_group": "Fm-3m (225)", "unstrained_cell_to_which_the_indices_refer": {"a_ang": 3.801, "b_ang": 3.801, "c_ang": 3.801, "alpha": 90.0, "beta": 90.0, "gamma": 90.0}, "bulk_modulus_at_fixed_shape_and_sites_GPa": 281}, "structures_r2SCAN": {"about": "The atoms are those nearest the guest, in Å from it, with z along the fault's normal.", "cell_ang": [[8.063, -4.655, 0.0], [0.0, 9.311, 0.0], [0.0, 0.0, 24.144]], "at_a_height_of_-1.11_ang": ["Ni 0.000 0.000 0.000", "Rh 1.329 2.308 0.004", "Rh 2.664 -0.003 0.004", "Rh -1.335 -2.305 0.004", "Rh 1.335 -2.305 0.004", "Rh -2.664 -0.003 0.004", "Rh -1.329 2.308 0.004", "Rh 1.335 0.771 -2.175", "Rh 0.000 -1.541 -2.175", "Rh -1.335 0.771 -2.175", "Rh 1.332 0.769 2.194", "Rh 0.000 -1.538 2.194", "Rh -1.332 0.769 2.194", "Rh -2.684 -1.549 -2.182", "Rh 2.684 -1.549 -2.182", "Rh 0.000 3.099 -2.182", "Rh -2.689 -1.552 2.208", "Rh 2.689 -1.552 2.208", "Rh 0.000 3.105 2.208", "Rh 0.000 0.000 4.387", "Rh -1.343 -0.776 -4.374", "Rh 0.000 1.551 -4.374", "Rh 1.343 -0.776 -4.374", "Rh 2.687 3.101 -2.179", "Rh 4.029 0.777 -2.179", "Rh -1.342 -3.877 -2.179", "Rh 1.342 -3.877 -2.179", "Rh -4.029 0.777 -2.179", "Rh -2.687 3.101 -2.179", "Rh -4.031 -2.327 0.005"], "at_the_reference": ["Ni 0.000 0.000 0.000", "Rh 1.334 0.770 -2.179", "Rh 1.334 2.311 0.000", "Rh 2.668 0.000 0.000", "Rh -1.334 -0.770 2.179", "Rh -1.334 -2.311 0.000", "Rh 1.334 -0.770 2.179", "Rh 0.000 -1.540 -2.179", "Rh 1.334 -2.311 0.000", "Rh -2.668 0.000 0.000", "Rh 0.000 1.540 2.179", "Rh -1.334 0.770 -2.179", "Rh -1.334 2.311 0.000", "Rh 2.685 1.550 2.189", "Rh -2.685 -1.550 -2.189", "Rh 0.000 -3.100 2.189", "Rh 2.685 -1.550 -2.189", "Rh -2.685 1.550 2.189", "Rh 0.000 3.100 -2.189", "Rh 1.343 0.775 4.384", "Rh -1.343 -0.775 -4.384", "Rh 0.000 -1.551 4.384", "Rh 1.343 -0.775 -4.384", "Rh -1.343 0.775 4.384", "Rh 0.000 1.551 -4.384", "Rh -4.030 -0.778 2.189", "Rh 2.689 3.101 -2.189", "Rh -2.689 -3.101 2.189", "Rh 4.030 0.778 -2.189", "Rh -1.341 -3.879 -2.189"]}, "notes_on_the_results": {"doubts": ["In PBEsol the largest moments at the main sites are 0, 0 and 0 μB, unlike r²SCAN's, so its energies are of another magnetic state.", "In RPBE the largest moments at the main sites are 0, 0 and 0 μB, unlike r²SCAN's, so its energies are of another magnetic state."]}, "run_times": ["r²SCAN relaxation of the perfect crystal, in the DFT code (1 atoms): 13 s on 8 vCPUs (AMD EPYC).", "r²SCAN relaxation of a fault, with single points of it and of the perfect crystal, in the DFT code (11 atoms): 267 s on 16 vCPUs (AMD EPYC).", "a search of a guest's sites and forms on the learned potential PET-MAD (132 atoms): 44 s on 16 vCPUs (Intel Xeon).", "r²SCAN runs of the wide cell without a guest, in the DFT code, 2 runs (132 atoms): 122 to 260 s each on 16 vCPUs (AMD EPYC).", "r²SCAN relaxation and single point of a guest at one site, in the DFT code, 5 runs (132 atoms): 2,762 to 10,752 s each on 16 vCPUs (AMD EPYC, Intel Xeon).", "PBEsol search for the perfect crystal's volume, in the DFT code (1 atoms): 7 s on 8 vCPUs (AMD EPYC).", "PBEsol single points on r²SCAN's structures, in the DFT code, 3 runs (132 atoms): 656 to 1,206 s each on 16 vCPUs (AMD EPYC, Intel Xeon).", "RPBE search for the perfect crystal's volume, in the DFT code (1 atoms): 8 s on 8 vCPUs (AMD EPYC).", "RPBE single points on r²SCAN's structures, in the DFT code, 3 runs (132 atoms): 708 to 3,016 s each on 16 vCPUs (AMD EPYC, Intel Xeon)."]}